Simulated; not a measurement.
{"formula": "TiGeSe", "space_group": "P4/nmm", "property": "electric field gradients and quadrupole couplings", "method": {"name": "r²SCAN", "program": "dft", "known_error": "In our tests on 74 crystals, 83 quadrupole couplings of various elements lay typically 10% from the measured ones, and within 25% four times in five, though small ones can be far off."}, "notes": ["The gradients are for atoms at rest. Vzz is the tensor's principal value of largest size. A coupling is the size of eQVzz/h, for the isotope's tabulated quadrupole moment Q (Stone, IAEA, INDC(NDS)-0833, 2021)."], "caution": "Some of these results are doubtful; see the notes after them.", "values": {"sites": {"Ti": {"Vzz_1e21_V_per_m2": -2.46, "asymmetry": 0.0, "Vzz_axis": "along c (towards a neighbouring Se)", "isotope": "49Ti", "quadrupole_coupling_size_MHz": 14.7, "highest_NQR_line_MHz": 3.15}, "Ge": {"Vzz_1e21_V_per_m2": -11.2, "asymmetry": 0.0, "isotope": "73Ge", "quadrupole_coupling_size_MHz": 53.1, "highest_NQR_line_MHz": 8.85}, "Se": {"Vzz_1e21_V_per_m2": -2.55, "asymmetry": 0.0}}}, "structure": {"origin_choice": 2, "cell": {"a": 3.598, "c": 7.914}, "sites": [["Ti", "2c", 0.25, 0.25, 0.2623], ["Ge", "2a", 0.75, 0.25, 0], ["Se", "2c", 0.25, 0.25, 0.6221]], "relaxed_in": "r²SCAN", "starting_structure": "a calculated one from the Alexandria database"}, "ground_state": {"method": "r²SCAN", "program": "dft", "energy_above_hull_meV_per_atom": 51, "magnetic_order": "none"}, "notes_on_the_results": {"notes": ["At Ge and Se, a coarser mesh of k-points may change the gradient by up to a quarter, or by 0.04 × 10²¹ V/m² where it is small."]}, "run_times": {"this_property": ["r²SCAN single point with electric field gradients (6 atoms, 3,888 k-points): 13 s on 16 vCPUs (AMD EPYC).", "r²SCAN single point with electric field gradients (6 atoms, 1,800 k-points): 20 s on 4 vCPUs (AMD EPYC).", "Together these used 4.8 vCPU-minutes."]}}